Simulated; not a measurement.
{"formula": "TlPbBiS3", "space_group": "P2_1/m", "property": "relaxed structure and formation energy", "method": {"name": "r²SCAN+rVV10", "program": "dft"}, "notes": ["A learned potential took the relaxation's first steps, and DFT finished it. No distortion of lower symmetry was looked for, except any that an order of spins or orbitals brings, so the crystal may be unstable against one.", "The values with spin–orbit coupling rest on a further run, with no atom moved. All the others leave it out. In our tests on four compounds of Pb, formation energies lay 0.12 eV per atom below measured enthalpies on average without the coupling, and 0.03 below with it.", "The hull is built from a list of measured and predicted phases of these elements, in the same method. Most of those were relaxed by a learned potential and then loosely by DFT, which in a few left the potential's cell as it was.", "Without spin–orbit coupling, which lowers free atoms of Tl, Pb, Bi and Po, the cohesive energy is too high.", "A label such as S1 counts that element's sites, in the structure's order.", "The formation energy is relative to hcp Tl, fcc Pb, rhombohedral Bi and orthorhombic S₈.", "Its two gaps alone don't show whether spin–orbit coupling has inverted the bands.", "Without spin–orbit coupling, the gap in r²SCAN+rVV10 of a compound of Pb, Bi or Po can be far wider than the real one, as it is in PbTe and Bi₂Te₃.", "With spin–orbit coupling a gap in r²SCAN+rVV10 is usually too narrow, unless the bands are inverted, so it needn't be nearer the real one than the gap without."], "structure": {"cell": {"a": 7.715, "b": 4.123, "c": 10.066, "beta": 93.08}, "sites": [["Tl", "2e", 0.0799, 0.25, 0.1662], ["Pb", "2e", 0.7508, 0.25, 0.5006], ["Bi", "2e", 0.4163, 0.25, 0.8321], ["S", "2e", 0.1171, 0.25, 0.6583], ["S", "2e", 0.4476, 0.25, 0.3278], ["S", "2e", 0.7151, 0.25, 0.0094]], "relaxed_in": "r²SCAN+rVV10", "before_relaxation": {"source": "a calculated one from the Alexandria database", "space_group": "P2_1/m", "cell": {"a": 7.764, "b": 4.171, "c": 10.26, "beta": 92.86}, "sites": [["Tl", "2e", 0.08, 0.25, 0.1663], ["Pb", "2e", 0.749, 0.25, 0.4951], ["Bi", "2e", 0.4183, 0.25, 0.8329], ["S", "2e", 0.1166, 0.25, 0.6598], ["S", "2e", 0.4452, 0.25, 0.3258], ["S", "2e", 0.7122, 0.25, 0.0103]]}}, "values": {"formation_energy_eV_per_atom": -0.552, "energy_above_hull_meV_per_atom": 6, "cohesive_energy_eV_per_atom": 3.42, "band_gap_eV": 0.76, "gap_is_direct": true, "least_direct_gap_eV": 0.76, "density_g_per_cm3": 7.44, "volume_Å3_per_atom": 26.65, "magnetic_order": "none", "formation_energy_with_spin_orbit_eV_per_atom": -0.435, "band_gap_with_spin_orbit_eV": 0.3, "least_direct_gap_with_spin_orbit_eV": 0.3, "dimensions_of_bonding": 3, "is_polar": false, "nearest_neighbours_Å": {"Bi–S": 2.82, "Pb–S": 2.83, "Tl–S": 3.15}, "neighbours": {"Tl": "6 S (1 at 3.15, 2 at 3.16 and 3 at 3.19 Å) [TlS₆ octahedron, angles 80 to 100°]", "Pb": "6 S at 2.83 to 3.17 Å", "Bi": "6 S at 2.82 to 2.85 Å [BiS₆ octahedron, angles 87 to 94°]", "S1": "1 Bi at 2.82 Å, 3 Pb (2 at 2.83 and 1 at 3.17 Å) and 2 Tl at 3.16 Å", "S2": "3 Pb (1 at 2.84 and 2 at 3.14 Å), 2 Bi at 2.85 Å and 1 Tl at 3.19 Å", "S3": "3 Bi (2 at 2.83 and 1 at 2.84 Å) and 3 Tl (1 at 3.15 and 2 at 3.19 Å)"}, "lowest_mixture_of_other_formulas": [{"formula": "TlBiS2", "space_group": "R-3m", "share_of_atoms": 0.667, "formation_energy_eV_per_atom": -0.502, "structure_is_from": "the Materials Project"}, {"formula": "PbS", "space_group": "Fm-3m", "share_of_atoms": 0.333, "formation_energy_eV_per_atom": -0.671, "structure_is_from": "the Materials Project"}], "energy_above_that_mixture_meV_per_atom": 6}, "notes_on_the_results": {"notes": ["Through its 6 S, Tl shares edges with 4 Tl, 3 Pb and 5 Bi, and corners with 3 Pb and 3 Bi. Through its 6 S, Pb shares edges with 3 Tl, 6 Pb and 3 Bi, and corners with 3 Tl and 3 Bi. Through its 6 S, Bi shares edges with 5 Tl, 3 Pb and 4 Bi, and corners with 3 Tl and 3 Pb.", "Learned potentials relaxed some other structures of this formula and put them higher, and DFT didn't calculate them, so one may still be lower. The nearest is in space group Imm2, and is estimated to lie about 35 meV per atom higher.", "The relaxed crystal is itself among the listed phases, one from Alexandria.", "No moments survive from a start with parallel spins.", "The band gap is direct, at a point near k = (0.05, 0, 0.5). Here k is in the reciprocal axes of the conventional cell."], "on_the_method": {"known_error": "On compounds with a large volume per atom in our tests, it missed measured formation enthalpies by 0.06 eV per atom and volumes by 1.7% on average. Its competing phases and elements may have used any of our builds. Put on one zero, their energies agreed within 0.13 meV per atom in nine of ten, but about one magnetic run in fifty ended in another state."}}, "run_times": {"relaxation_and_ground_state": ["The learned potential PET-MAD, first guess at the structure, which DFT may not use (12 atoms): 18 s on 4 vCPUs (AMD EPYC).", "r²SCAN+rVV10 single point, 2 runs (12 atoms): 5 s (24 k-points) and 8 s (30 k-points, spin-polarised) on 4 vCPUs (AMD EPYC).", "r²SCAN+rVV10 relaxation, 2 runs (12 atoms): 11 s (30 k-points, 7 steps) and 12 s (120 k-points, 5 steps) on 16 vCPUs.", "r²SCAN+rVV10 single point with band energies, 2 runs (12 atoms, 36 k-points): 6 s (bands at 32 k-points) and 26 s (bands at 86 k-points) on 16 vCPUs.", "r²SCAN+rVV10 single point with band energies, 2 runs (12 atoms, 36 k-points): 10 s (bands at 20 k-points) and 11 s (bands at 10 k-points) on 4 vCPUs.", "r²SCAN+rVV10+SOC single point with band energies, 2 runs (12 atoms, 24 k-points): 6 s (bands at 12 k-points) and 18 s (with a search for the band edges over many further k-points) on 16 vCPUs (AMD EPYC).", "Together these used 25 vCPU-minutes."]}}